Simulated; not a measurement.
{"formula": "Fe2Ir9Zn", "space_group": "P4/mmm", "property": "magnetic ground state among collinear orders", "method": {"name": "r²SCAN", "program": "dft", "known_error": "On metals of V to Ni other than oxides and halides in our tests, it told rightly whether a magnet has a net moment or is an antiferromagnet in 82 of 96, made strong magnets' net moments 14% too large on average, and gave moments to 13 of 22 that have no magnetic order. Its competing phases and elements may have used any of our builds. Put on one zero, their energies agreed within 0.13 meV per atom in nine of ten, but about one magnetic run in fifty ended in another state."}, "notes": ["The moments are spins alone, and a site's is that within a sphere whose radius is about 0.4 of its atom's shortest bond.", "A label such as Ir2 counts that element's sites, in the structure's order.", "The values with spin–orbit coupling rest on a further run, with no atom moved and the spins started along c. All the others leave it out.", "r²SCAN puts the magnetic metals Cr, Fe and Co too low in energy beside many of their compounds, so one that has been made can seem unstable, most of all where that element is among its competing phases.", "Plain r²SCAN's moments in the antiferromagnetic metals that we tested were about right where the measured ones are large, but 1 to 2 μB too high where those are about 2 μB or less. Plain r²SCAN also gives moments, small or large, to many metals that have no magnetic order."], "caution": "Some of these results are doubtful; see the notes after them.", "structure": {"cell": {"a": 3.815, "c": 11.446}, "sites": [["Fe", "2g", 0, 0, 0.3314], ["Ir", "1c", 0.5, 0.5, 0], ["Ir", "2e", 0, 0.5, 0.5], ["Ir", "2h", 0.5, 0.5, 0.335], ["Ir", "4i", 0, 0.5, 0.1702], ["Zn", "1a", 0, 0, 0]], "relaxed_in": "r²SCAN", "starting_structure": "a calculated one from the Alexandria database"}, "values": {"magnetic_order": "antiferromagnetic", "kind_of_order_is_decided_in_this_method": true, "net_moment_μB_per_formula_unit": 0.0, "site_moments_μB": {"Fe": [3.19, -3.19], "Ir2": [0.07, -0.07, 0.0], "Ir4": [0.08, -0.08, 0.0]}, "with_spin_orbit": {"sizes_of_spin_moments_μB": {"Fe": 3.16}}, "without_it_on_the_same_k_points": {"sizes_of_spin_moments_μB": {"Fe": 3.18}}, "list_of_orders": [{"order": "the ground state's order (spins opposed in half of the Fe–Fe pairs at 3.82 Å, none at 3.86 Å and all at 7.55 Å)", "energy_meV_per_magnetic_atom": -74}, {"order": "spins opposed in half of the Fe–Fe pairs at 3.82 Å, none at 3.86 Å and none at 7.55 Å", "energy_meV_per_magnetic_atom": -69}, {"order": "spins opposed in half of the Fe–Fe pairs at 3.82 Å, all at 3.86 Å and none at 7.55 Å", "energy_meV_per_magnetic_atom": -61}, {"order": "spins opposed in half of the Fe–Fe pairs at 3.82 Å, all at 3.86 Å and all at 7.55 Å", "energy_meV_per_magnetic_atom": -60}, {"order": "parallel spins", "energy_meV_per_magnetic_atom": 0}, {"order": "spins opposed in all of the Fe–Fe pairs at 3.82 Å, none at 3.86 Å and none at 7.55 Å", "energy_meV_per_magnetic_atom": 40}]}, "ground_state": {"method": "r²SCAN", "program": "dft", "energy_above_hull_meV_per_atom": 79}, "notes_on_the_results": {"notes": ["By their coarse meshes of k-points, the list's energies can be several meV off.", "Spins are opposed in half of the Fe–Fe pairs at 3.81 Å and in none at 3.86 Å. The spins form (101) layers 1.2 to 2.4 Å apart, two up and two down.", "This is the lowest state found from 13 collinear starts. The list's distances and energies, per Fe, are from rougher runs with fewer k-points, on the structure relaxed from parallel spins. With the two compared states relaxed and with the full k-points, this state lies 79 meV per Fe below parallel spins. The list leaves out further states, from −23 up."]}}